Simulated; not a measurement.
{"material": "P6₃/mmc AuSn(10-11) on R-3m Ti₈C₅(01-12)", "family": "joints between two conductors", "design": {"substrate": "Ti8C5", "film": "AuSn", "fit": 1}, "method": "One abrupt interface between two stoichiometric slabs in vacuum, at 0 K, with the film strained to the substrate. Indices are on the axes of each space group's standard setting. Each crystal was relaxed beforehand in r²SCAN+rVV10 in VASP. The learned potential PET-MAD ranked its faces and endings, and with D3 chose the arrangement, and but for magnetic metals and some other magnets set the film's thinning and inner displacements and each slab's far face, which DFT holds as they are. r²SCAN+rVV10 in our DFT code (PAW, 480 eV, dipole correction) relaxed up to 6 Å on each side of the interface, and the same atoms of each slab alone, for up to three pairs of endings. The values are those of the pair with the highest work of separation less the cost of its two cuts, which is the potential's less what the bare slabs gain in DFT.", "check_against_measurements": {"summary": "The works were compared with published values for 30 pairs. The 6 pairs of solid elements, whose values rest on estimated surface energies, were 0.27 J/m² off (root mean square), but the 24 of a metal on a carbide, nitride or boride, mostly measured as liquid drops and then raised by 28% (the median by which the solid metals' calculated surface energies exceed their liquids' measured surface tensions), were 1.3 J/m² too high on average, and their differences hardly beat predicting none (1.15 against 1.26 J/m²). The work functions of 41 faces, nearly all of elements, were 0.31 eV off, and 0.11 eV too low on average. Works between other compounds, and the distance, are unchecked. About a fifth of the library was added after this comparison: most of its magnets, ordered alloys and semimetals, every crystal of over 24 atoms, and those with Pr, Nd or a noble gas.", "properties": {"work of separation": {"bar": "missed, with an error in a change of 1.18 J/m², against a bar of 0.45 and 1.44 for predicting no change", "least_change_taken_as_resolved": "1.45 J/m²"}, "contact potential": {"bar": "missed, with an error in a change of 0.41 eV, against a bar of 0.30 and 0.82 for predicting no change", "least_change_taken_as_resolved": "0.45 eV"}}}, "warnings": ["Nothing tests how far the two crystals would react in time, or whether this interface could be grown. Other faces, endings or oxygen contents can give very different values."], "substrate": {"formula": "Ti8C5", "space_group": "R-3m", "lattice_lengths_A": [6.117, 6.117, 14.826], "face": "(01-12)", "cells_in_the_ending": 1, "outer_planes_before_relaxing": "Ti₄C₂, Ti₄C₃ at 2.2 Å", "on_the_relaxed_bare_face": "each element's outermost atom lies at a depth of 0.0 Å for C and 0.1 Å for Ti", "bare_work_function_eV": 3.69}, "film": {"formula": "AuSn", "space_group": "P6_3/mmc", "lattice_lengths_A": [4.334, 4.334, 5.586], "face": "(10-11)", "cells_in_the_ending": 1, "outer_planes_before_relaxing": "AuSn, Sn at 0.5 Å, Au at 1.8 Å", "on_the_relaxed_bare_face": "each element's outermost atom lies at a depth of 0.0 Å for Sn and 0.4 Å for Au", "note": "The lattice lengths are the unstrained crystal's, and the bare levels the strained film's.", "bare_work_function_eV": 4.38}, "fit": "4 cells of AuSn(10-11) on 3 of Ti₈C₅(01-12), with [1-210] along [2-201], in 111.5 Å² and 181 atoms; the film is strained by −0.5% and −4.0% in the plane and +3.4% along its normal", "values": {"work_of_separation_J_per_m2": 2.55, "shortest_distance_across_A": 2.27, "contact_potential_eV": 0.69}, "standard_errors": {}, "definitions": {"work_of_separation_J_per_m2": "The energy to part the interface into two relaxed slabs, with the film still strained.", "shortest_distance_across_A": "The shortest distance between an atom of the substrate and one of the film.", "contact_potential_eV": "The film's work function less the substrate's, on the bare faces that join."}, "search": ["the learned potential PET-MAD, with D3's dispersion, relaxed 64 placings of 4 pairs of endings, and has a work of separation of 2.88 J/m² for this one", "Ti₈C₅ ends, before relaxing and in one cell of its face, in Ti₄C₂, Ti₄C₃ at 2.2 Å", "AuSn ends, before relaxing and in one cell of its face, in AuSn, Sn at 0.5 Å, Au at 1.8 Å"], "other_endings": ["in the same DFT with AuSn ending in Au, AuSn at 1.4 Å, Sn at 1.8 Å, which ranks 0.16 J/m² behind: contact potential +0.95 eV and work of separation 2.39 J/m², with a bare work function of 4.64 eV for AuSn and Au–C nearest across (its joined cell's furthest atom, of Sn, moved 0.91 Å)", "in the same DFT with Ti₈C₅ ending in Ti₄C₃, Ti₄C₂ at 2.2 Å, which ranks 0.44 J/m² behind: contact potential +0.32 eV and work of separation 2.12 J/m², with a bare work function of 4.06 eV for Ti₈C₅ and Sn–C nearest across (its joined cell's furthest atom, of Sn, moved 0.45 Å)"], "bonding": "shortest distance across 2.27 Å (Au–C, the film's atom first); contacts within 1.17 times their covalent radii and 0.7 Å of both atoms' shortest: Au–C 1.8 per nm² at 2.27 Å, Sn–C 3.6 per nm² at 2.27–2.43 Å, Au–Ti 9.0 per nm² at 2.72–2.96 Å, Sn–Ti 17.9 per nm² at 2.85–3.27 Å", "structure": {"cell_A": [[6.074, 6.117, 0.0], [-12.148, 6.117, 0.0], [0.0, 0.0, 38.4]], "symbols": "Ti Ti C C C Ti Ti Ti Ti C C Ti Ti Ti Ti C C C Ti Ti Ti Ti C C Ti Ti Ti Ti C C C Ti Ti Ti Ti C C Ti Ti Ti Ti C C C Ti Ti Ti Ti C C Ti Ti Ti Ti C C C Ti Ti Ti Ti C C Ti Ti Ti Ti C C C Ti Ti Ti Ti C C Ti Ti Ti Ti C C C Ti Ti Ti Ti C C Ti Ti Ti Ti C C C Ti Ti Ti Ti C C Ti Ti Ti Ti C C C Ti Ti Ti Ti C C Ti Ti Au Sn Au Sn Au Sn Au Sn Au Sn Au Sn Au Sn Au Sn Au Sn Au Sn Au Sn Au Sn Au Sn Au Sn Au Sn Au Sn Au Sn Au Sn Au Sn Au Sn Au Sn Au Sn Au Sn Au Sn Au Sn Au Sn Au Sn Au Sn Au Sn Au Sn Au Sn Au Sn", "substrate_atoms": 117, "positions_from_the_learned_potential_A": [[-7.64, 4.53, 7.45], [-1.57, 7.7, 7.44], [-3.11, 9.17, 7.3], [-0.13, 6.11, 7.3], [-0.11, 9.17, 7.36], [-4.72, 7.7, 7.45], [-4.72, 10.64, 7.45], [-0.03, 9.17, 9.51], [-3.2, 9.17, 9.52], [-4.65, 7.64, 9.51], [-4.65, 10.7, 9.51], [-0.03, 6.12, 9.53], [-3.21, 6.12, 9.54], [-4.6, 7.6, 11.6], [-4.6, 10.75, 11.6], [-0.08, 6.12, 11.65], [-3.11, 9.17, 11.65], [-3.12, 6.12, 11.66], [-7.71, 4.63, 11.71], [-1.64, 7.61, 11.71], [-3.04, 6.12, 13.75], [-0.16, 6.12, 13.79], [-7.66, 4.59, 13.8], [-1.59, 7.65, 13.8], [-3.02, 9.18, 13.8], [-0.13, 9.18, 13.86], [-7.61, 4.55, 15.89], [-1.54, 7.69, 15.88], [-3.09, 9.18, 15.94], [-0.05, 6.12, 15.95], [-0.06, 9.18, 15.97], [-4.65, 7.7, 15.93], [-4.65, 10.66, 15.96], [-6.01, 9.16, 18.09], [-3.19, 9.17, 17.98], [-4.56, 7.62, 18.01], [-4.6, 10.72, 18.1], [-6.02, 6.14, 17.98], [-3.15, 6.12, 18.18], [-7.64, 10.65, 7.45], [-7.64, 7.7, 7.44], [2.96, 3.06, 7.3], [-6.2, 6.11, 7.3], [-6.19, 9.17, 7.36], [1.36, 1.58, 7.45], [1.36, 4.53, 7.45], [-6.11, 9.17, 9.51], [2.87, 3.06, 9.52], [1.42, 1.53, 9.51], [1.42, 4.59, 9.51], [-6.1, 6.12, 9.53], [-9.28, 6.12, 9.54], [-10.67, 7.6, 11.6], [1.48, 4.63, 11.6], [-6.16, 6.12, 11.65], [2.96, 3.06, 11.65], [-9.19, 6.12, 11.66], [4.43, 4.63, 11.71], [-7.71, 7.61, 11.71], [-9.11, 6.12, 13.75], [-6.23, 6.11, 13.79], [4.49, 4.59, 13.79], [-7.66, 7.64, 13.79], [-9.09, 9.17, 13.8], [-6.21, 9.17, 13.85], [-7.6, 10.66, 15.87], [-7.6, 7.69, 15.88], [2.99, 3.05, 15.93], [-6.12, 6.11, 15.94], [-6.13, 9.17, 15.96], [1.43, 1.57, 15.95], [1.42, 4.54, 15.92], [0.08, 3.08, 18.02], [2.93, 3.06, 17.99], [1.5, 1.53, 18.07], [1.51, 4.59, 18.0], [-12.09, 6.11, 18.01], [-9.25, 6.12, 18.17], [-1.57, 4.53, 7.45], [-1.57, 1.59, 7.44], [-3.11, 3.06, 7.3], [5.95, 6.11, 7.3], [-0.11, 3.06, 7.36], [1.36, 7.7, 7.45], [-4.72, 4.53, 7.45], [-0.03, 3.06, 9.51], [-3.2, 3.06, 9.52], [1.42, 7.64, 9.51], [-4.65, 4.59, 9.51], [6.05, 6.12, 9.53], [2.86, 6.12, 9.54], [1.48, 7.6, 11.6], [-4.6, 4.63, 11.6], [5.99, 6.12, 11.65], [-3.11, 3.06, 11.65], [2.96, 6.12, 11.66], [-1.64, 4.63, 11.71], [-1.64, 1.49, 11.71], [3.04, 6.12, 13.76], [5.92, 6.12, 13.79], [-1.59, 4.59, 13.8], [-1.59, 1.53, 13.8], [-3.02, 3.06, 13.81], [-0.14, 3.06, 13.84], [-1.54, 4.55, 15.88], [-1.54, 1.57, 15.88], [-3.09, 3.05, 15.96], [6.02, 6.12, 15.95], [-0.06, 3.06, 15.94], [1.42, 7.69, 15.97], [-4.64, 4.54, 15.98], [-6.0, 3.05, 18.08], [-3.16, 3.05, 18.04], [1.47, 7.64, 18.11], [-4.57, 4.6, 18.09], [0.05, 6.1, 18.03], [2.88, 6.12, 18.05], [-2.47, 5.53, 31.1], [-3.81, 9.92, 30.14], [-4.17, 7.23, 29.79], [-1.41, 7.52, 29.5], [-5.77, 8.84, 28.21], [-4.09, 7.14, 26.81], [-1.31, 7.41, 26.6], [-1.56, 4.61, 26.35], [-2.91, 9.01, 24.99], [-1.14, 7.2, 23.74], [-4.46, 10.64, 23.39], [-4.74, 7.83, 23.17], [-2.96, 6.2, 21.85], [-4.29, 10.5, 20.5], [-4.76, 7.77, 20.3], [-1.61, 7.72, 19.96], [0.56, 8.59, 31.1], [-6.85, 6.86, 30.14], [-7.21, 4.17, 29.79], [-4.45, 4.46, 29.5], [-8.81, 5.78, 28.21], [-7.13, 4.08, 26.81], [-4.35, 4.35, 26.6], [1.47, 7.67, 26.35], [-5.94, 5.95, 24.99], [-4.17, 4.2, 23.73], [-7.48, 7.43, 23.18], [-7.75, 4.68, 23.15], [-0.12, 9.05, 21.8], [-7.54, 7.47, 20.23], [-7.65, 4.62, 19.8], [-4.8, 4.78, 20.35], [-8.55, 8.59, 31.1], [2.26, 6.86, 30.14], [1.9, 4.17, 29.79], [-7.49, 10.58, 29.5], [0.3, 5.78, 28.21], [1.99, 4.08, 26.81], [-7.38, 10.46, 26.6], [-7.64, 7.67, 26.35], [3.17, 5.95, 24.99], [-7.21, 10.25, 23.75], [1.61, 7.58, 23.4], [1.32, 4.78, 23.16], [3.1, 3.15, 21.89], [1.81, 7.42, 20.51], [1.33, 4.69, 20.28], [4.44, 4.65, 19.96], [-5.51, 11.64, 31.1], [-0.78, 3.8, 30.14], [-1.13, 1.11, 29.79], [-10.53, 7.52, 29.5], [-2.74, 2.72, 28.21], [-1.05, 1.02, 26.81], [-10.42, 7.41, 26.6], [-4.6, 10.73, 26.35], [0.13, 2.89, 24.99], [-10.25, 7.26, 23.73], [-1.41, 4.38, 23.19], [-1.68, 1.64, 23.16], [5.93, 6.0, 21.81], [-1.45, 4.39, 20.23], [-1.56, 1.56, 19.78], [1.32, 1.69, 20.34]], "relaxed_positions_A": [[-7.64, 4.53, 7.45], [-1.57, 7.7, 7.44], [-3.11, 9.17, 7.3], [-0.13, 6.11, 7.3], [-0.11, 9.17, 7.36], [-4.72, 7.7, 7.45], [-4.72, 10.64, 7.45], [-0.03, 9.17, 9.51], [-3.2, 9.17, 9.52], [-4.65, 7.64, 9.51], [-4.65, 10.7, 9.51], [-0.03, 6.12, 9.53], [-3.21, 6.12, 9.54], [-4.6, 7.6, 11.6], [-4.6, 10.75, 11.6], [-0.08, 6.12, 11.65], [-3.11, 9.17, 11.65], [-3.12, 6.12, 11.66], [-7.71, 4.63, 11.71], [-1.64, 7.61, 11.71], [-3.03, 6.11, 13.75], [-0.14, 6.12, 13.8], [-7.65, 4.59, 13.8], [-1.58, 7.65, 13.8], [-3.01, 9.18, 13.81], [-0.13, 9.18, 13.86], [-7.6, 4.55, 15.89], [-1.52, 7.68, 15.89], [-3.08, 9.18, 15.96], [-0.03, 6.12, 15.96], [-0.04, 9.17, 15.97], [-4.64, 7.7, 15.95], [-4.64, 10.66, 15.98], [-6.01, 9.15, 18.09], [-3.16, 9.17, 18.03], [-4.54, 7.61, 18.05], [-4.58, 10.71, 18.13], [-6.0, 6.14, 18.01], [-3.13, 6.11, 18.2], [-7.64, 10.65, 7.45], [-7.64, 7.7, 7.44], [2.96, 3.06, 7.3], [-6.2, 6.11, 7.3], [-6.19, 9.17, 7.36], [1.36, 1.58, 7.45], [1.36, 4.53, 7.45], [-6.11, 9.17, 9.51], [2.87, 3.06, 9.52], [1.42, 1.53, 9.51], [1.42, 4.59, 9.51], [-6.1, 6.12, 9.53], [-9.28, 6.12, 9.54], [-10.67, 7.6, 11.6], [1.48, 4.63, 11.6], [-6.16, 6.12, 11.65], [2.96, 3.06, 11.65], [-9.19, 6.12, 11.66], [4.43, 4.63, 11.71], [-7.71, 7.61, 11.71], [-9.1, 6.12, 13.76], [-6.21, 6.11, 13.8], [4.5, 4.59, 13.8], [-7.65, 7.64, 13.8], [-9.08, 9.17, 13.81], [-6.2, 9.18, 13.85], [-7.59, 10.66, 15.88], [-7.59, 7.68, 15.89], [3.0, 3.05, 15.96], [-6.09, 6.11, 15.95], [-6.12, 9.17, 15.96], [1.44, 1.57, 15.98], [1.43, 4.55, 15.94], [0.08, 3.08, 18.04], [2.96, 3.06, 18.02], [1.52, 1.53, 18.1], [1.53, 4.59, 18.05], [-12.08, 6.11, 18.03], [-9.24, 6.11, 18.22], [-1.57, 4.53, 7.45], [-1.57, 1.59, 7.44], [-3.11, 3.06, 7.3], [5.95, 6.11, 7.3], [-0.11, 3.06, 7.36], [1.36, 7.7, 7.45], [-4.72, 4.53, 7.45], [-0.03, 3.06, 9.51], [-3.2, 3.06, 9.52], [1.42, 7.64, 9.51], [-4.65, 4.59, 9.51], [6.05, 6.12, 9.53], [2.86, 6.12, 9.54], [1.48, 7.6, 11.6], [-4.6, 4.63, 11.6], [5.99, 6.12, 11.65], [-3.11, 3.06, 11.65], [2.96, 6.12, 11.66], [-1.64, 4.63, 11.71], [-1.64, 1.49, 11.71], [3.05, 6.12, 13.76], [5.94, 6.11, 13.8], [-1.58, 4.58, 13.8], [-1.58, 1.53, 13.8], [-3.02, 3.06, 13.81], [-0.13, 3.06, 13.84], [-1.52, 4.55, 15.89], [-1.52, 1.56, 15.89], [-3.08, 3.05, 15.98], [6.05, 6.11, 15.96], [-0.04, 3.06, 15.95], [1.43, 7.69, 15.99], [-4.64, 4.53, 15.99], [-6.0, 3.05, 18.08], [-3.14, 3.05, 18.07], [1.49, 7.64, 18.13], [-4.56, 4.6, 18.11], [0.06, 6.1, 18.06], [2.9, 6.12, 18.09], [-2.46, 5.57, 31.13], [-3.8, 9.95, 30.16], [-4.16, 7.26, 29.81], [-1.4, 7.56, 29.53], [-5.76, 8.88, 28.23], [-4.07, 7.17, 26.83], [-1.29, 7.44, 26.62], [-1.55, 4.65, 26.37], [-2.89, 9.04, 25.01], [-1.14, 7.22, 23.76], [-4.46, 10.69, 23.45], [-4.74, 7.88, 23.19], [-2.97, 6.22, 21.89], [-4.31, 10.48, 20.52], [-4.73, 7.75, 20.31], [-1.57, 7.69, 19.99], [0.58, 8.62, 31.13], [-6.84, 6.89, 30.16], [-7.19, 4.21, 29.81], [-4.44, 4.5, 29.53], [-8.8, 5.82, 28.23], [-7.11, 4.12, 26.83], [-4.33, 4.38, 26.62], [1.49, 7.71, 26.37], [-5.93, 5.99, 25.01], [-4.16, 4.23, 23.77], [-7.47, 7.46, 23.21], [-7.74, 4.72, 23.2], [-0.12, 9.08, 21.82], [-7.53, 7.49, 20.27], [-7.63, 4.6, 19.8], [-4.76, 4.75, 20.37], [-8.53, 8.62, 31.13], [2.28, 6.89, 30.16], [1.92, 4.21, 29.81], [-7.47, 10.62, 29.53], [0.31, 5.82, 28.23], [2.0, 4.12, 26.83], [-7.37, 10.5, 26.62], [-7.62, 7.71, 26.37], [3.18, 5.99, 25.01], [-7.21, 10.28, 23.77], [1.61, 7.63, 23.45], [1.31, 4.83, 23.18], [3.1, 3.16, 21.93], [1.78, 7.42, 20.53], [1.35, 4.67, 20.31], [4.47, 4.62, 19.98], [-5.49, 11.68, 31.13], [-0.76, 3.84, 30.16], [-1.12, 1.15, 29.81], [-10.51, 7.56, 29.53], [-2.72, 2.76, 28.23], [-1.04, 1.06, 26.83], [-10.4, 7.44, 26.62], [-4.59, 10.77, 26.37], [0.15, 2.93, 25.01], [-10.23, 7.29, 23.78], [-1.42, 4.4, 23.21], [-1.66, 1.66, 23.2], [5.93, 6.02, 21.81], [-1.44, 4.39, 20.26], [-1.55, 1.54, 19.77], [1.33, 1.7, 20.36]], "largest_force_eV_per_A": 0.013}, "run_times": ["structure search with the learned potential PET-MAD and D3 (181 atoms): 405 s on 16 vCPUs (AMD EPYC).", "r²SCAN+rVV10 relaxation of a slab in our DFT code, 7 runs (64 to 181 atoms): 106 to 1,291 s each on 16 vCPUs (AMD EPYC, Intel Xeon).", "r²SCAN+rVV10 single point of a slab in our DFT code, 3 runs (181 atoms): 260 to 275 s each on 60 vCPUs (AMD EPYC, Intel Xeon).", "r²SCAN+rVV10 single point of a slab in our DFT code, 4 runs (64 to 117 atoms): 77 to 165 s each on 16 vCPUs (AMD EPYC)."]}